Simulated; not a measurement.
{"formula": "SrCa6Mg", "space_group": "R-3m", "property": "electric field gradients and quadrupole couplings", "method": {"name": "r²SCAN", "program": "dft", "known_error": "In our tests on 74 crystals, 83 quadrupole couplings of various elements lay typically 10% from the measured ones, and within 25% four times in five, though small ones can be far off."}, "notes": ["The gradients are for atoms at rest. Vzz is the tensor's principal value of largest size. A coupling is the size of eQVzz/h, for the isotope's tabulated quadrupole moment Q (Stone, IAEA, INDC(NDS)-0833, 2021)."], "caution": "Some of these results are doubtful; see the notes after them.", "structure": {"cell": {"a": 12.641, "c": 7.335}, "sites": [["Sr", "3a", 0, 0, 0], ["Ca", "18h", 0.1564, 0.8436, 0.588], ["Mg", "3b", 0, 0, 0.5]], "relaxed_in": "r²SCAN", "starting_structure": "a calculated one from the Alexandria database"}, "values": {"sites": {"Sr": {"Vzz_1e21_V_per_m2": -2.3, "asymmetry": 0.0, "isotope": "87Sr", "quadrupole_coupling_size_MHz": 17.0, "highest_NQR_line_MHz": 2.83}, "Ca": {"Vzz_1e21_V_per_m2": 0.88, "asymmetry": 0.25, "isotope": "43Ca", "quadrupole_coupling_size_MHz": 0.868, "highest_NQR_line_MHz": 0.185}, "Mg": {"Vzz_1e21_V_per_m2": 0.74, "asymmetry": 0.0, "Vzz_axis": "along c (towards a neighbouring Sr)", "isotope": "25Mg", "quadrupole_coupling_size_MHz": 3.55, "highest_NQR_line_MHz": 1.07}}}, "ground_state": {"method": "r²SCAN", "program": "dft", "energy_above_hull_meV_per_atom": 104, "magnetic_order": "none"}, "notes_on_the_results": {"notes": ["At Sr and Ca, a coarser mesh of k-points may change the gradient by up to a quarter, or by 0.04 × 10²¹ V/m² where it is small."]}, "run_times": {"this_property": ["r²SCAN single point with electric field gradients, 2 runs (8 atoms): 11 s (640 k-points) and 13 s (11×11×11 k-mesh) on 16 vCPUs (Intel Xeon)."]}}